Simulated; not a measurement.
{"formula": "CsScAmSe5", "space_group": "Cmcm", "property": "magnetic ground state among collinear orders", "method": {"name": "r²SCAN+rVV10", "program": "dft", "known_error": "On compounds of Ce, Yb and the actinides in our tests, it told rightly whether a magnet has a net moment or is an antiferromagnet in 29 of 41, and gave moments to 30 of 43 that have no magnetic order."}, "notes": ["The moments are spins alone, and a site's is that within a sphere whose radius is about 0.4 of its atom's shortest bond.", "A label such as Se1 counts that element's sites, in the structure's order.", "The values with spin–orbit coupling rest on a further run, with no atom moved and the spins started along c. All the others leave it out.", "Nearly all the compounds of Am from which the hull is built are copies of like elements' compounds, so a missing competing phase is likelier than usual.", "A partly filled 5f shell has several states in r²SCAN, and a calculation can end in one that is up to 0.1 eV per atom above the lowest, with another gap and another ranking of the magnetic orders. In our tests against measurement, r²SCAN bound trivalent americium too weakly, by about 0.8 eV for each Am atom, and tetravalent by 0.4. So it can make americium divalent where it really isn't.", "The moments on americium are the spins alone, without the orbital moment. In trivalent americium, the usual kind, the orbital moment cancels the spin, so americium may really have no moment.", "r²SCAN puts the filled 5f levels of americium too high and the empty ones too low, which can close a gap.", "r²SCAN+rVV10 can give a metal moments that are too large, or that the real one lacks, and can choose the wrong order."], "caution": "Some of these results are doubtful; see the notes after them.", "values": {"magnetic_order": "antiferromagnetic", "kind_of_order_is_decided_in_this_method": false, "net_moment_μB_per_formula_unit": 0.0, "site_moments_μB": {"Am": [5.77, -5.77], "Se1": [0.1, -0.1], "Se2": [0.14, -0.14], "Se3": [0.14, -0.14]}, "with_spin_orbit": {"sizes_of_spin_moments_μB": {"Am": 5.54}}, "without_it_on_the_same_k_points": {"sizes_of_spin_moments_μB": {"Am": 5.77}}, "list_of_orders": [{"order": "the ground state's order (spins opposed in none of the Am–Am pairs at 4.02 Å, none at 7.16 Å and all at 8.21 Å)", "energy_meV_per_magnetic_atom": -1.1}, {"order": "parallel spins", "energy_meV_per_magnetic_atom": 0}, {"order": "spins opposed in none of the Am–Am pairs at 4.02 Å, 1/4 at 7.16 Å and 1/4 at 8.21 Å", "energy_meV_per_magnetic_atom": 4.9}, {"order": "spins opposed in none of the Am–Am pairs at 4.02 Å, half at 7.16 Å and half at 8.21 Å", "energy_meV_per_magnetic_atom": 14.1}, {"order": "spins opposed in all of the Am–Am pairs at 4.02 Å, all at 7.16 Å and half at 8.21 Å", "energy_meV_per_magnetic_atom": 16.3}]}, "structure": {"cell": {"a": 4.019, "b": 21.352, "c": 10.677}, "sites": [["Cs", "4c", 0, 0.1624, 0.25], ["Sc", "4a", 0, 0, 0], ["Am", "4c", 0, 0.3884, 0.25], ["Se", "4c", 0, 0.9879, 0.25], ["Se", "8f", 0, 0.1998, 0.6408], ["Se", "8f", 0, 0.4141, 0.516]], "relaxed_in": "r²SCAN+rVV10", "starting_structure": "a guess, made by putting other elements into another crystal's structure, with its cell estimated from like compounds, by learned potentials and a fit to DFT's volumes"}, "ground_state": {"method": "r²SCAN+rVV10", "program": "dft", "energy_above_hull_meV_per_atom": 44}, "notes_on_the_results": {"notes": ["By their coarse meshes of k-points, the list's energies can be several meV off.", "The magnetic order is undecided, since the lowest states are too close to rank with confidence. One of them has a net moment of 5.0 μB per formula unit, and the values are for another. Spins are parallel out to 8.04 Å, and opposed in half of the Am–Am pairs at 8.21 Å and in all at 9.99 Å. The spins form (010) layers 4.8 to 5.9 Å apart, two up and two down.", "This is the lowest state found from nine collinear starts. The list's distances and energies, per Am, are from rougher runs with fewer k-points, on the structure relaxed from parallel spins. With the full k-points, and relaxed only where that promised a gain, this state lies 0.5 meV per Am below parallel spins. Relaxing this order promised next to no gain, so its structure is the one to which the parallel start relaxed. The list leaves out further states, from +21 up.", "Spin–orbit coupling takes the ground state's density of states at the Fermi level from 0.33 to 0.46 per eV per atom."]}}